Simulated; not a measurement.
{"formula": "LuAg2ScO4", "space_group": "P-3m1", "property": "effective masses", "method": {"name": "r²SCAN without spin–orbit coupling or phonons, as the bare bands' conductivity masses, averaged over each edge's carriers at 300 K", "program": "The DFT code and BoltzTraP2 26.3.1", "known_error": "In our tests against HSE06 with spin–orbit coupling, r²SCAN's mean masses were 8% off for the electrons of 12 semiconductors and 13% off for the holes of nine, which were mostly too light."}, "notes": ["A carrier's mass is the harmonic mean over directions.", "The distance to the next band is the least at one k-point, among the states within 0.1 eV of the edge.", "r²SCAN puts lutetium's filled 4f level too high, so it may form the valence top here or mix into it, where a real crystal's doesn't.", "The remaining notes are on the crystal's structure and ground state.", "r²SCAN puts Cu's and Ag's filled d levels too high, so such a compound's gap is typically 0.8 to 1.5 eV too narrow, and can close."], "structure": {"cell": {"a": 3.302, "c": 12.443}, "sites": [["Ag", "2d", "1/3", "2/3", 0.2545], ["Lu", "1a", 0, 0, 0], ["Sc", "1b", 0, 0, 0.5], ["O", "2d", "1/3", "2/3", 0.0879], ["O", "2d", "1/3", "2/3", 0.4209]], "relaxed_in": "r²SCAN", "starting_structure": "a calculated one from the Open Quantum Materials Database"}, "values": {"electron_mass_mₑ": 0.58, "electron_masses_by_direction_mₑ": {"in the ab plane": 1.0, "along c": 0.31}, "electron_density_of_states_mass_mₑ": 0.66, "effective_density_of_conduction_states_at_300_K_per_cm3": 1.3e+19, "conduction_bottom_at": "Γ", "distance_to_the_next_conduction_band_eV": 1.24, "hole_mass_mₑ": 2.0, "hole_masses_by_direction_mₑ": {"in the ab plane": 1.5, "along c": 6.0}, "hole_density_of_states_mass_mₑ": 7.3, "effective_density_of_valence_states_at_300_K_per_cm3": 5e+20, "valence_top_at": "M", "distance_to_the_next_valence_band_eV": 0.0}, "ground_state": {"method": "r²SCAN", "program": "dft", "energy_above_hull_meV_per_atom": 18, "magnetic_order": "none"}, "run_times": {"this_property": ["r²SCAN single point with band energies, 2 runs (8 atoms, 98 k-points): 10 s (bands at 69 k-points) and 16 s (bands at 145 k-points) on 4 vCPUs (Intel Xeon).", "r²SCAN single point with band energies, 3 runs (8 atoms, 98 k-points): from 5 s to 10 s (both of those: bands at 320 k-points) on 16 vCPUs (Intel Xeon), summing to 25 s.", "BoltzTraP2, band interpolation and Boltzmann transport (8 atoms, 3 bands, 436 irreducible k-points): 17 s on 4 vCPUs (Intel Xeon).", "Together these used 9.5 vCPU-minutes."]}}